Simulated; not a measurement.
{"formula": "CaNiMoO(PO4)2", "space_group": "Pnma", "property": "orbital make-up of the electronic states", "method": {"name": "r²SCAN+U (U = 2.4 eV on Ni and 2.7 eV on Mo), with Löwdin's projections of the states", "program": "our DFT code", "known_error": "In our tests on eleven compounds of Cr to Ni, VASP's U, which acts on other orbitals than our DFT code's, gave the d states 1 to 9 points more of the valence edge, in one made the lowest empty state another band's, and moved the d states' centre up by up to 0.4 eV and the anion's p down by up to 0.6 in the five where those were compared, while another choice of orbitals often changes a share by 10 to 60% of itself."}, "notes": ["Our DFT code projects the states on free atoms' orbitals, made orthogonal by Löwdin's method, and our own script averages over energy, so counts and shares are approximate.", "A shell's centre is the mean energy of the middle 80% of its filled states, over all its element's atoms, and its marks are the means around their 10% and 90% points. Its count includes its share of the bonds, so a formally empty shell has one too.", "What a shell has below the lowest energy that is counted, as in the 2s bands of N, O and F, is left out, so its count can be short.", "Energies are from the valence-band top, and states are counted down to −12 eV. A shell may have gaps between its marks, so its centre is a mean and needn't be a level. Weight in a distant band can pull a mark far out, and the centre too.", "The U lowers the filled states of the shell that it acts on and raises the empty ones, so these figures depend on its size.", "The shares of the highest filled and the lowest empty state are means over any states that are degenerate with them. Those within 0.3 eV can differ, since a flatter band nearby can outweigh that state.", "The rest of the states lies in shells that aren't named, such as most elements' outer s, or in no orbital, as between the atoms. Most metals' empty p shells aren't projected on, so their neighbours' counts and shares take in part of that weight.", "The empty d shell of Ca is projected on for the shares, and not for the counts.", "The d shell of Ca is wide enough to take in part of the neighbours' states, so its weight in the filled states can be too high.", "The remaining notes are on the crystal's structure and ground state.", "The gap in r²SCAN+U may be too narrow, but a U on Mo or W can also open a gap in a crystal that is really a metal.", "r²SCAN+U can choose the wrong magnetic order, or give one to a crystal that really has none."], "caution": "The crystal's structure or ground state is in some doubt; see the notes after the results.", "structure": {"cell": {"a": 14.204, "b": 6.56, "c": 7.449}, "sites": [["Ca", "4c", 0.2129, 0.25, 0.1027], ["Ni", "4a", 0, 0, 0], ["Mo", "4c", 0.1187, 0.25, 0.6479], ["P", "4c", 0.3143, 0.25, 0.6222], ["P", "4c", 0.4314, 0.25, 0.1529], ["O", "4c", 0.0087, 0.25, 0.4894], ["O", "4c", 0.0636, 0.25, 0.8713], ["O", "4c", 0.2388, 0.25, 0.469], ["O", "4c", 0.2485, 0.25, 0.7906], ["O", "4c", 0.4782, 0.25, 0.3365], ["O", "8d", 0.1277, 0.5545, 0.1205], ["O", "8d", 0.1351, 0.5672, 0.6305]], "relaxed_in": "r²SCAN+U (U = 2.4 eV on Ni and 2.7 eV on Mo)", "starting_structure": "a calculated one from the Materials Project"}, "values": {"filled_shells": {"Ni 3d": {"electrons_per_atom": 8.2, "centre_eV": -3.37, "lower_mark_eV": -6.1, "upper_mark_eV": -1.8}, "Mo 4d": {"electrons_per_atom": 3.7, "centre_eV": -4.04, "lower_mark_eV": -7.9, "upper_mark_eV": -0.4}, "P 3p": {"electrons_per_atom": 1.0, "centre_eV": -6.92, "lower_mark_eV": -8.1, "upper_mark_eV": -4.1}, "O 2p": {"electrons_per_atom": 5.1, "centre_eV": -4.6, "lower_mark_eV": -7.9, "upper_mark_eV": -2.2}}, "shares_within_0.3_eV_of_the_valence_band_top_percent": {"Mo 4d": 50, "O 2p": 43, "Ni 3d": 2, "P 3p": 1, "the rest": 4}, "shares_within_0.3_eV_of_the_conduction_band_bottom_percent": {"Mo 4d": 64, "O 2p": 25, "Ni 3d": 4, "P 3p": 1, "Ca 3d": 1, "the rest": 5}, "shares_of_the_highest_filled_state_percent": {"Mo 4d": 50, "O 2p": 47, "the rest": 3}, "shares_of_the_lowest_empty_state_percent": {"Mo 4d": 61, "O 2p": 21, "Ni 3d": 11, "Ca 3d": 1, "P 3p": 1, "the rest": 4}}, "ground_state": {"method": "r²SCAN+U", "program": "our DFT code", "energy_above_hull_meV_per_atom": 9, "magnetic_order": "ferrimagnetic"}, "notes_on_the_results": {"notes": ["The remaining notes are on the crystal's structure and ground state.", "The electrons with a U may settle in several states, and this is the lowest that a search found in this cell."]}, "run_times": {"this_property": ["Our DFT code, r²SCAN+U single point with density of states, 2 runs (56 atoms, 48 k-points, 288-point k-mesh for the density of states, spin-polarised): 5.8 to 7.0 min each on 16 vCPUs (AMD EPYC).", "Of these, the runs added for the analysis of the shells (methods run: r²SCAN+U) used 1.9 vCPU-hours.", "Of these, the runs added for the analysis of the band edges (methods run: r²SCAN+U) used 92 vCPU-minutes.", "A calculation may also rest on runs that weren't added for it."]}}